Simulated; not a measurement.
{"formula": "Mn2VTe4", "space_group": "C2/m", "property": "orbital make-up of the electronic states", "method": {"name": "r²SCAN, with Löwdin's projections of the states", "program": "our DFT code", "known_error": "In our tests on 61 crystals, our DFT code and VASP agreed within 0.05 eV on a centre and 1 point on a share nine times in ten, but another choice of orbitals often changes a share by 10 to 60% of itself, and typically moves a centre by 0.1 eV, or by 0.3 for an early metal's d and 0.7 for a metal's p."}, "notes": ["Our DFT code projects the states on free atoms' orbitals, made orthogonal by Löwdin's method, and our own script averages over energy, so counts and shares are approximate.", "A shell's centre is the mean energy of the middle 80% of its filled states, over all its element's atoms, and its marks are the means around their 10% and 90% points. Its count includes its share of the bonds, so a formally empty shell has one too.", "Energies are from the Fermi level, and states are counted down to −12 eV, or −17 for V 3d, Te 5s and Te 5p. A shell may have gaps between its marks, so its centre is a mean and needn't be a level. Weight in a distant band can pull a mark far out, and the centre too.", "Densities of states are of both spins, and are converged to about 5%, except beside narrow peaks and in dips. Those at the Fermi level are averaged over about 0.1 eV, so beside a steep edge they take in its tail.", "The rest of the states lies in shells that aren't named, such as most elements' outer s, or in no orbital, as between the atoms. Most metals' empty p shells aren't projected on, so their neighbours' counts and shares take in part of that weight.", "These states are calculated without spin–orbit coupling, which would split Te 5p.", "The remaining notes are on the crystal's structure and ground state.", "r²SCAN can give a metal moments that are too large, or that the real one lacks, and can choose the wrong order."], "structure": {"cell": {"a": 14.124, "b": 4.079, "c": 7.034, "beta": 118.29}, "sites": [["Mn", "4i", 0.2625, 0, 0.2828], ["V", "2a", 0, 0, 0], ["Te", "4i", 0.1128, 0, 0.4477], ["Te", "4i", 0.3694, 0, 0.0254]], "relaxed_in": "r²SCAN", "starting_structure": "a calculated one from the Alexandria database"}, "values": {"filled_shells": {"Mn 3d": {"electrons_per_atom": 5.4, "centre_eV": -3.73, "lower_mark_eV": -4.7, "upper_mark_eV": -2.0}, "V 3d": {"electrons_per_atom": 3.9, "centre_eV": -1.54, "lower_mark_eV": -3.9, "upper_mark_eV": -0.4}, "Te 5s": {"electrons_per_atom": 1.9, "centre_eV": -11.48, "lower_mark_eV": -12.2, "upper_mark_eV": -9.1}, "Te 5p": {"electrons_per_atom": 4.6, "centre_eV": -3.1, "lower_mark_eV": -5.1, "upper_mark_eV": -1.1}}, "states_at_the_fermi_level_per_eV_per_atom": 0.38, "mean_states_per_eV_per_atom_in_ranges_from_the_fermi_level": {"−1.5 to 0 eV": 0.54, "−0.3 to 0 eV": 0.39, "0 to 0.3 eV": 0.37, "0 to 1.5 eV": 0.48}, "shares_at_the_fermi_level_percent": {"Te 5p": 57, "V 3d": 30, "Mn 3d": 9, "Te 5s": 1, "the rest": 3}, "states_at_the_fermi_level_per_eV_per_atom_of_its_element": {"Mn 3d": 0.12, "V 3d": 0.78, "Te 5s": 0.009, "Te 5p": 0.38}}, "ground_state": {"method": "r²SCAN", "program": "our DFT code", "energy_above_hull_meV_per_atom": 49, "magnetic_order": "ferromagnetic"}, "notes_on_the_results": {"notes": ["Within 1.5 eV of the Fermi level the density of states, per eV and atom and averaged over about 0.1 eV, is highest (1.10) at the upper end of that range. Within 1.5 eV of the Fermi level it is lowest (0.27) at +0.75 eV."]}, "run_times": {"this_property": ["Our DFT code, r²SCAN single point with density of states (7 atoms, 486 k-points, 3,179-point k-mesh for the density of states, spin-polarised): 97 s on 16 vCPUs (AMD EPYC)."]}}